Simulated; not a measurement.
{"formula": "RbLu(SO4)2", "space_group": "P2/c", "property": "electronic permittivity and Born charges", "method": {"name": "HSE06 perturbation theory, with the ions held, on the structure from r²SCAN", "program": "dft", "known_error": "In our tests of HSE06 on 19 crystals without moments, the electronic permittivity was typically 2% from the measured one, and at worst 35% too low."}, "notes": ["The indices and the reflectance, at normal incidence, hold well below the gap and above the vibrations, and the polarisability is by Clausius and Mossotti's relation. A single permittivity is a mean over directions, and the single index and the reflectance follow from the mean electronic permittivity. The principal indices are listed lowest first, and the birefringence is their spread.", "Tensors have x along a and y in the plane of a and b, and a Born tensor is that of the atom at its site's listed position, with a row for each direction of the field. An element's sites are numbered in the structure's order.", "The structure's stability wasn't tested in HSE06.", "The remaining notes are on the crystal's structure and ground state.", "The gap in r²SCAN is typically 20 to 30% too narrow, by our tests."], "structure": {"cell": {"a": 8.791, "b": 5.081, "c": 7.591, "beta": 95.73}, "sites": [["Rb", "2e", 0, 0.1866, 0.25], ["Lu", "2f", 0.5, 0.1025, 0.25], ["S", "4g", 0.286, 0.3228, 0.8424], ["O", "4g", 0.1441, 0.3166, 0.9234], ["O", "4g", 0.2812, 0.1515, 0.6832], ["O", "4g", 0.3257, 0.4044, 0.2971], ["O", "4g", 0.4191, 0.2077, 0.9597]], "relaxed_in": "r²SCAN", "starting_structure": "a calculated one from the Materials Project"}, "values": {"electronic_permittivity": 2.51, "refractive_index": 1.58, "principal_refractive_indices": [1.547, 1.586, 1.615], "birefringence": 0.068, "reflectance_below_the_gap": 0.051, "electronic_polarisability_Å3_per_formula_unit": 13.5, "electronic_permittivity_tensor": [[2.49, 0, -0.05], [0, 2.61, 0], [-0.05, 0, 2.42]], "born_charges_e": [{"site": "Rb", "mean": 1.32, "tensor": [[1.56, 0, -0.04], [0, 1.26, 0], [0.04, 0, 1.15]]}, {"site": "Lu", "mean": 3.76, "tensor": [[3.32, 0, 0.01], [0, 4.26, 0], [-0.45, 0, 3.7]]}, {"site": "S", "mean": 3.59, "tensor": [[3.51, -0.01, -0.31], [-0.21, 4.08, -0.02], [0.05, -0.21, 3.17]]}, {"site": "O1", "mean": -1.34, "tensor": [[-1.89, -0.04, 0.46], [0.01, -1.04, 0], [0.37, 0.04, -1.08]]}, {"site": "O2", "mean": -1.45, "tensor": [[-1.24, 0.23, 0.08], [0.37, -1.65, -0.47], [0.11, -0.5, -1.48]]}, {"site": "O3", "mean": -1.67, "tensor": [[-1.33, 0.6, 0.19], [0.78, -2.7, -0.44], [0.21, -0.45, -1.0]]}, {"site": "O4", "mean": -1.66, "tensor": [[-1.49, 0.51, -0.4], [0.58, -1.46, 0.17], [-0.53, 0.3, -2.04]]}]}, "ground_state": {"method": "r²SCAN", "program": "dft", "energy_above_hull_meV_per_atom": 0, "magnetic_order": "none"}, "run_times": {"this_property": ["HSE06 single point (24 atoms, 12 k-points): 15 s on 16 vCPUs (AMD EPYC).", "HSE06 DFPT permittivity and Born charges with their ground state (24 atoms, 12 k-points, further k-points of its own for the field's response): 79 s on 16 vCPUs (AMD EPYC).", "Together these used 25 vCPU-minutes."]}}